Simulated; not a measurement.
{"formula": "CuSbF6", "space_group": "Fm-3m", "property": "surface energy and work function", "of": {"face": "(1 1 0)", "termination": "2 F, with CuSbF2 at 1.38 Å beneath it as cut"}, "method": {"name": "r²SCAN on a slab", "program": "dft", "known_error": "In our r²SCAN tests, work functions were 0.2 eV too low on average and up to 0.7 (37 faces of 16 crystals), and five elements' mean surface energies within 21% of measurement; compounds' are untested."}, "notes": ["The surface stress is rough: in our test on one face of a metal, it went from 0.8 to 1.9 N/m with the mesh and the thickness.", "The cut parts a slightly buckled plane of atoms, and a face that ends in the whole plane can have very different values.", "The cut breaks 8.7 Cu–F (2.09 Å) bonds per nm², for the two new faces together.", "The slab is bare and stoichiometric. A learned potential (PET-OMat) chose its cut and starting positions, from which r²SCAN relaxed it. A reconstruction may have been missed, and no other thickness was tried.", "The values leave out spin–orbit coupling.", "The remaining notes are on the crystal's structure and ground state.", "r²SCAN puts Cu's and Ag's filled d levels too high, so such a compound's gap is typically 1 to 2 eV too narrow, and can close."], "caution": "Some of these results are doubtful; see the notes after them.", "values": {"surface_energy_J_per_m2": 0.28, "work_function_eV": 5.93, "tensile_surface_stress_averaged_over_directions_N_per_m": 0.6, "outer_atoms_move_out_from_slab_middle_A": {"F": 0.02}}, "structure": {"cell": {"a": 8.066}, "sites": [["Cu", "4a", 0, 0, 0], ["Sb", "4b", 0.5, 0.5, 0.5], ["F", "24e", 0.259, 0, 0]], "relaxed_in": "r²SCAN", "starting_structure": "a calculated one, made by putting other elements into a structure from the Materials Project or the Crystallography Open Database and relaxing it with the learned potential PET-OMat", "slab": {"atoms": 32, "thickness_A": 11.4, "surface_cell": {"a": 5.7, "b": 8.07, "gamma": 90.0}}}, "ground_state": {"method": "r²SCAN", "program": "dft", "energy_above_hull_meV_per_atom": 62, "magnetic_order": "none"}, "notes_on_the_results": {"notes": ["The atoms of so soft a crystal can stay where the learned potential left them, with forces under the limit, so the outer atoms' moves are unsure."]}, "run_times": {"this_property": ["The learned potential PET-OMat, first guess at the structure, which DFT may not use (8 atoms): 8 s on 4 vCPUs (Intel Xeon).", "The learned potential PET-OMat, screening and relaxations of candidate slabs, 3 runs (at most 112 atoms): from 57 s (1 face) to 7.7 min (8 faces) on 16 vCPUs (AMD EPYC), summing to 11 min.", "r²SCAN relaxation in a fixed cell, 3 runs (cell with vacuum): from 19 s (24 atoms, 49 k-points, 6 steps) to 49 s (48 atoms, 28 k-points, 6 steps) on 16 vCPUs (AMD EPYC), summing to 1.7 min.", "r²SCAN single point, 4 runs: from 11 s (24 atoms, 100 k-points, cell with vacuum) to 54 s (48 atoms, 60 k-points, cell with vacuum) on 16 vCPUs (AMD EPYC), summing to 2.2 min.", "r²SCAN single point, 2 runs (8 atoms): 46 s (1,700 k-points) and 95 s (1,610 k-points) on 4 vCPUs (AMD EPYC).", "Together these used 4.3 vCPU-hours.", "These runs were for 3 cuts of its faces together."]}}